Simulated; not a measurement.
{"formula": "Bi2Te2S", "space_group": "R-3m", "property": "quasiparticle band gap", "method": {"name": "G₀W₀ from r²SCAN, without phonons or spin–orbit coupling", "program": "dft", "known_error": "In our tests on nine simple compounds of Tl, Pb or Bi, G₀W₀ from r²SCAN was 0.7 eV too wide on average without spin–orbit coupling."}, "notes": ["Spin–orbit coupling on Bi and Te can narrow the gap by tenths of an eV or more where their p or d states form a band edge, above all a degenerate one.", "The DFT code gives the quasiparticle levels, and our own scripts extrapolate them in plane waves and k-points and interpolate them onto a denser mesh of k-points.", "The remaining notes are on the crystal's structure and ground state.", "The ground state's two gaps alone don't show whether spin–orbit coupling has inverted the bands."], "caution": "Some of these results are doubtful; see the notes after them.", "structure": {"cell": {"a": 4.256, "c": 30.54}, "sites": [["Bi", "6c", 0, 0, 0.3901], ["Te", "6c", 0, 0, 0.2185], ["S", "3a", 0, 0, 0]], "relaxed_in": "r²SCAN+rVV10", "starting_structure": "a measured one from the Crystallography Open Database"}, "values": {"band_gap_eV": 0.85, "gap_type": "direct", "valence_top_at": "Γ", "conduction_bottom_at": "Γ", "least_direct_gap_eV": 0.85, "numerical_error_eV": 0.06, "quasiparticle_weight_at_valence_top": 0.76, "quasiparticle_weight_at_conduction_bottom": 0.78, "gap_between_the_same_states_in_r²SCAN_eV": 0.63, "gap_between_the_same_states_with_bare_exchange_eV": 4.4, "band_gap_with_spin_orbit_eV": null}, "measured": ["Measured: band gap 0.22 eV (polycrystal, from the Seebeck coefficient against temperature)."], "ground_state": {"method": "r²SCAN+rVV10", "program": "dft", "energy_above_hull_meV_per_atom": 0, "band_gap_eV": 0.6, "band_gap_with_spin_orbit_eV": 0.19, "magnetic_order": "none"}, "notes_on_the_results": {"notes": ["G₀W₀ starts from r²SCAN without rVV10, whose gap on this structure is 0.63 eV.", "On 100 k-points, with the screening and the empty bands cut off at 100 eV, G₀W₀'s gap is an unconverged 0.76 eV. Extrapolating the mesh, from 50 and 100 points, changes that by 0.00 eV. Extrapolating the basis, by runs with harder PAW files and cutoffs of up to 260 eV on a coarser mesh, and by a remainder that is fitted to higher cutoffs in small cells, changes it by +0.09 eV. The numerical error is about ±0.06 eV, mostly from the basis.", "The gap with spin–orbit coupling isn't given as a value. The coupling leaves r²SCAN with a least direct gap of 0.18 eV, too narrow to rule out an inversion of the bands. Adding its shifts all the same would leave 0.40 eV, which may be far out. If the bands are inverted, the shifts go to the wrong states, and that figure is too wide by about twice r²SCAN's inverted gap.", "The remaining notes are on the crystal's structure and ground state.", "Learned potentials relaxed some other structures of this formula and put them higher, and DFT didn't calculate them, so one may still be lower."]}, "run_times": {"this_property": ["G₀W₀@r²SCAN quasiparticle energies with their ground state, 5 runs (5 atoms): from 8 s (4 k-points, 397 bands, 100 eV screening cutoff) to 2.0 min (4 k-points, 1,562 bands, 260 eV screening cutoff) on 4 vCPUs (AMD EPYC), summing to 5.0 min.", "G₀W₀@r²SCAN quasiparticle energies with their ground state (5 atoms, 100 k-points, 397 bands, 100 eV screening cutoff): 3.8 min on 16 vCPUs (AMD EPYC).", "r²SCAN+rVV10 single point with band energies (5 atoms, 169 k-points, bands at 16 k-points): 6 s on 4 vCPUs (AMD EPYC).", "r²SCAN single point, 2 runs (5 atoms): 4 s (64 k-points) and 6 s (338 k-points) on 4 vCPUs (Intel Xeon).", "r²SCAN single point with band energies, 3 runs (5 atoms): from 3 s (100 k-points, bands at 7 k-points) to 15 s (169 k-points, bands at 88 k-points) on 4 vCPUs, summing to 23 s.", "r²SCAN+SOC single point with band energies (5 atoms, 100 k-points, with a search for the band edges): 46 s on 16 vCPUs (AMD EPYC).", "r²SCAN+SOC single point with band energies (5 atoms, 100 k-points, bands at 7 k-points): 16 s on 4 vCPUs (AMD EPYC).", "Together these used 96 vCPU-minutes."]}}